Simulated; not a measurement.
{"film": "silicon-rich hydrogenated amorphous silicon nitride (SiN:H) with 13% H", "guest": "La", "charge": "+1", "method": "Plane-wave PAW DFT in our DFT code, at Γ, in fixed periodic cells with one added atom of the guest. Many starts were proposed by a learned potential, and r²SCAN found every structure here, with a cutoff of 330 eV, coarse grids and a held total spin. Energies are single points at those structures, with a free spin and the program's search for lower electronic states, in r²SCAN, r²SCAN+rVV10 and PBEsol at 570 eV, and in HSE06 and DD-PBE0 at 510 eV. (The cutoffs are smooth, and the program's warnings quote their upper ends, 10% higher.) Another method may prefer another site, spin or path than r²SCAN's. DD-PBE0 is PBE0 with 1/ε∞ of exact exchange, here 0.25. A full shell with a wide gap was tested for a magnetic state only in r²SCAN. There is no spin–orbit coupling, and no thermal or zero-point term. A cell's highest filled and lowest empty Kohn–Sham levels are given where they lie at the guest, shifted for its images, which can put them outside the gap.", "cells": "The film is modelled by 5 periodic cells, with no surface, which were chosen from 12 for a low energy and a wide gap. Each was built from chosen groups, with no dangling bond, by Wooten, Winer and Weaire's bond switching on our own rough springs, at a chosen 2.6 g/cm³, so its chemistry is assumed, and a deposited film has more defects. The learned potential PET-MAD-S 1.6 then relaxed each, with or without a brief anneal, and kept whichever of 50 or more local disturbances lowered it, and r²SCAN+rVV10 relaxed it to zero stress. This record uses 2 of them.", "check_against_measurements": "This film and charge haven't been checked. In the method's main check, which it missed, singly charged ions' barriers in SiO₂ and As₂Se₃ were about a quarter too low. Six looser comparisons were from 56% too low to 31% too high, and four disputed or doubtful measurements were missed by factors of 2 to 9.", "known_errors": "Cells' barriers scatter by a median 21% of their mean. A missed chain leaves a barrier too high, and a missed site too low. Searched twice as hard from another seed, 11 barriers under 2.8 eV moved by a mean of 7% (37% at worst). Higher ones are usually too high: 11 moved by a mean of 12% (39% at worst), mostly downwards. The RPA, at r²SCAN's structures, differed from 113 full shells' barriers by a mean of 4%, and VASP's r²SCAN from 14 barriers by 1%. In cells four times as large, 9 barriers at charge +1 moved by a mean of 1.4%, and 3 other saddles weren't found again. Real films have rarer and deeper traps, and other defects, than a few small cells do.", "film_alone": {"atoms_in_a_cell": {"Si": 52, "N": 56, "H": 16}, "density_g_per_cm3": 2.63, "r²SCAN_permittivity_at_Γ_as_a_median_of_three_cells": {"static": 7.06, "optical": 4.07}, "gap_at_Γ_eV": {"r²SCAN": 2.62, "r²SCAN+rVV10": 2.59, "PBEsol": 2.21, "HSE06": 3.29, "DD-PBE0": 4.03}, "flaws_summed_over_these_cells": {"Si with 3 bonds": 2}}, "definitions": "A cell's barrier is the highest top on the lowest chain of hops found that takes the guest from its lowest site to a site at least 10 Å away, and counts from the lowest site. The search, in r²SCAN, pulled the guest from the low sites in many directions, ran elastic bands between some of them, converged the saddles that mattered, and relaxed to both sides of each. The other methods were run only at the first site and r²SCAN's one or two highest tops, so they can miss their own highest. It's that atom's own barrier, with no field and no other defect. The charge is the whole cell's, and the barrier has no correction for its images. The film's strain energy is that of its atoms as they stand, with the guest taken away, over the untouched film. Its lasting change compares the last site with the first, each emptied and relaxed. Two of the film's atoms count as bonded up to 0.33 Å over their covalent radii's sum, unless both are Si, Ge, B or P and they share two or more N, O or C neighbours. A bond is listed as broken or made only if their distance also changes by over 0.5 Å, and a metal's contacts with metals, Si or Ge aren't listed.", "this_charge's_mean_energy_over_the_stablest_at_mid-gap_eV": {"r²SCAN": 0.0, "HSE06": 0.0}, "mean_barrier_eV": {"r²SCAN": 3.23, "r²SCAN+rVV10": 3.27, "PBEsol": 2.66, "HSE06": 3.06, "DD-PBE0": 3.09}, "methods_spread_percent_of_r²SCAN's": 19, "methods_agree_on_the_cells'_order": true, "rates": {"about": "log₁₀ of the rate a second of such a move, from each method's mean barrier, with an assumed prefactor of 10¹³ a second, no field, and the film and the charge unchanged. An error of 0.2 eV is 1.5 powers of ten at 400 °C.", "100 °C": {"r²SCAN": -30.6, "r²SCAN+rVV10": -31.2, "PBEsol": -22.9, "HSE06": -28.3, "DD-PBE0": -28.7, "r²SCAN's_slowest_and_fastest_cells": [-35.1, -26.3]}, "400 °C": {"r²SCAN": -11.2, "r²SCAN+rVV10": -11.5, "PBEsol": -6.9, "HSE06": -9.9, "DD-PBE0": -10.1, "r²SCAN's_slowest_and_fastest_cells": [-13.6, -8.8]}}, "by_cell": {"cell 1": {"search": "9 paths that a learned potential proposed, 602 pulls (160 of them drawing together atoms of the film that had lost a bond) and 27 bands met 258 sites and 82 converged saddles, in 29,342 force calls, of which the last 7,403 gained little or nothing.", "barrier_eV": {"r²SCAN": 2.91, "r²SCAN+rVV10": 2.95, "PBEsol": 2.53, "HSE06": 2.72, "DD-PBE0": 2.74}, "r²SCAN": {"lowest_site": {"film's_bonds_changed": {"broken": {"Si–N": 2, "N–H": 1}, "made": {"Si–N": 1, "Si–H": 1}}, "neighbours_Å": "N 2.41, N 2.53, N 2.62, H 2.62, H 2.73, H 2.76, H 2.87, N 2.89, N 2.96, N 3.00", "cell's_moment_μB": 0, "film's_strain_energy_eV": 5.57, "atoms_within_3.6_Å_of_the_guest_xyz": "N 1.73 1.54 0.66; N 0.32 -1.76 -1.79; N 1.96 -1.72 0.17; H -1.48 -2.12 0.41; H 1.70 -0.29 2.11; H -2.73 -0.30 -0.22; H -2.26 1.62 -0.72; N 0.23 1.36 -2.54; N -1.26 0.49 2.63; N -0.24 2.99 -0.13; H -0.32 0.30 2.98; H -0.70 1.16 -2.91; Si 2.00 -2.07 -1.58; Si -2.75 -1.81 -0.28; Si 2.88 -0.87 1.41; Si 0.95 2.96 1.21; Si 1.13 -3.07 0.96; Si -1.12 -1.83 -2.65; Si 0.43 2.92 -1.75; H -0.04 -3.45 0.16; H -1.47 -0.46 -3.10; N 0.51 -2.44 2.46; Si 2.93 1.87 -0.48; Si -1.94 2.95 -0.08"}, "highest_top": {"distance_from_the_lowest_site_Å": 2.7, "film's_bonds_changed_since_then": {"broken": {"Si–N": 1}, "made": {"Si–N": 2}}, "neighbours_Å": "H 2.02, N 2.29, H 2.39, N 2.56, H 2.66, N 2.79, N 2.90", "cell's_moment_μB": 0, "film's_strain_energy_eV": 6.24, "atoms_within_3.6_Å_of_the_guest_xyz": "H 1.74 -1.02 0.10; N 1.14 0.54 -1.92; H -1.23 2.04 0.21; N -1.69 0.50 -1.86; H -0.37 -1.77 1.95; N 1.44 0.01 2.39; N -1.51 0.44 2.44; Si -0.14 -0.59 2.84; Si -2.36 1.61 -0.67; Si -0.22 0.81 -2.87; Si 2.73 -0.35 1.21; N 2.83 1.02 0.11; H 0.79 -1.91 -2.45; Si 2.85 0.51 -1.59; N -3.34 0.50 0.19; Si -3.04 -0.16 1.77"}, "hops": [{"top_eV": 2.91, "neighbours_at_the_top_Å": "H 2.02, N 2.29, H 2.39, N 2.56, H 2.66, N 2.79, N 2.90", "next_site_eV": 0.52, "neighbours_there_Å": "H 2.06, H 2.18, H 2.45, N 2.54, H 2.79, N 2.92, N 3.11", "guest_moves_Å": 4.8, "film's_largest_move_Å": 2.8, "lesser_sites_passed": 5}, {"top_eV": 2.64, "neighbours_at_the_top_Å": "H 2.10, H 2.12, H 2.73, N 2.84, N 2.92, N 3.02", "next_site_eV": 1.49, "neighbours_there_Å": "H 2.10, H 2.32, H 2.47, N 2.83, N 2.99, N 3.12", "guest_moves_Å": 0.6, "film's_largest_move_Å": 2.1, "lesser_sites_passed": 2}, {"top_eV": 2.55, "neighbours_at_the_top_Å": "H 2.15, H 2.48, N 2.60, H 2.67, N 2.72, N 2.95, N 3.17", "next_site_eV": 1.03, "neighbours_there_Å": "H 2.23, N 2.32, H 2.53, H 2.83, N 2.84, Si 2.91, N 2.95, N 3.09", "guest_moves_Å": 6.1, "film's_largest_move_Å": 2.2, "lesser_sites_passed": 7}, {"top_eV": 2.69, "neighbours_at_the_top_Å": "H 2.32, N 2.61, H 2.67, N 2.72, N 2.80, N 2.89, N 3.34", "next_site_eV": 1.06, "neighbours_there_Å": "H 2.50, N 2.60, Si 2.92, N 2.94, N 3.09, N 3.29", "guest_moves_Å": 3.2, "film's_largest_move_Å": 1.4, "lesser_sites_passed": 5}, {"top_eV": 2.42, "top_is": "the highest point of a pull or a band, as no saddle converged", "neighbours_at_the_top_Å": "H 2.39, N 2.63, N 2.70, N 2.82, N 3.07, Si 3.32", "next_site_eV": 1.09, "neighbours_there_Å": "H 2.21, H 2.28, N 2.64, H 2.80, N 2.85, N 2.86, N 3.14, Si 3.25", "guest_moves_Å": 2.7, "film's_largest_move_Å": 4.0, "lesser_sites_passed": 5}, {"top_eV": 2.51, "neighbours_at_the_top_Å": "N 2.35, H 2.54, N 2.59, H 2.80, Si 3.01", "next_site_eV": 2.28, "neighbours_there_Å": "H 2.21, N 2.45, N 2.65, N 2.83, Si 2.93, N 3.03, N 3.30", "guest_moves_Å": 1.8, "film's_largest_move_Å": 1.9, "lesser_sites_passed": 1}], "film's_bonds_changed_at_the_end": {"broken": {"Si–H": 2, "Si–N": 2}, "made": {"Si–H": 2, "Si–N": 2, "N–H": 1}}, "lasting_change_in_the_film_eV": -0.8}}, "cell 2": {"search": "10 paths that a learned potential proposed, 317 pulls (105 of them drawing together atoms of the film that had lost a bond) and 16 bands met 159 sites and 37 converged saddles, in 16,027 force calls, of which the last 7,480 gained little or nothing.", "barrier_eV": {"r²SCAN": 3.56, "r²SCAN+rVV10": 3.59, "PBEsol": 2.78, "HSE06": 3.4, "DD-PBE0": 3.43}, "r²SCAN": {"lowest_site": {"film's_bonds_changed": {"broken": {"N–H": 1}, "made": {"Si–H": 1}}, "neighbours_Å": "H 2.13, N 2.22, H 2.53, N 2.85, N 2.87, N 2.88, N 2.96, N 3.24", "cell's_moment_μB": 0, "film's_strain_energy_eV": 5.71, "atoms_within_3.6_Å_of_the_guest_xyz": "H -1.63 -0.13 1.38; N 0.19 2.15 -0.54; H 2.39 -0.83 0.19; N 0.38 -1.44 -2.43; N -1.63 -2.24 -0.73; N 1.14 1.89 1.84; N -1.95 0.00 -2.22; H 2.10 1.72 1.52; Si -1.35 -1.61 -2.33; Si 0.26 3.06 0.87; H -0.56 0.04 3.17; N 2.43 0.18 -2.14; Si 1.13 -0.02 -3.18; N -2.79 1.85 0.56; N 0.15 1.40 -3.10; Si 3.01 -1.12 -1.15; Si 0.46 2.74 -2.07; Si -3.29 0.22 1.12"}, "highest_top": {"distance_from_the_lowest_site_Å": 5.8, "film's_bonds_changed_since_then": {"broken": {"Si–N": 2, "Si–H": 1}, "made": {"Si–N": 1, "Si–Si": 1, "N–H": 1}}, "neighbours_Å": "H 2.33, H 2.37, N 2.73, N 2.74, N 2.76, Si 2.77, H 2.88, Si 2.94, Si 3.07, N 3.26", "cell's_moment_μB": 0, "lowest_empty_level": {"over_the_film's_valence_edge_eV": 1.28, "share_on_the_guest": 0.39}, "film's_strain_energy_eV": 4.54, "atoms_within_3.6_Å_of_the_guest_xyz": "H 0.61 0.09 -2.25; H 1.84 0.46 1.43; N -1.56 1.48 1.67; N 0.55 -2.31 -1.37; N 2.26 1.33 -0.87; Si 1.92 1.83 0.78; Si -1.24 -2.10 -1.31; H -1.56 -0.95 -2.23; Si -0.27 2.62 1.30; Si -2.71 -1.27 0.68; Si 1.31 -1.21 -2.57; N -2.67 1.69 -0.80; Si -3.01 1.03 0.75; N -1.85 -1.79 2.13; H 2.03 -0.38 2.88"}, "hops": [{"top_eV": 1.4, "neighbours_at_the_top_Å": "H 2.18, N 2.22, H 2.22, H 2.45, N 2.78, N 2.94, N 3.00, N 3.02", "next_site_eV": 0.38, "neighbours_there_Å": "N 2.28, H 2.29, N 2.32, H 2.65, N 2.73, N 2.85, N 3.10", "guest_moves_Å": 2.4, "film's_largest_move_Å": 3.4, "lesser_sites_passed": 3}, {"top_eV": 2.9, "neighbours_at_the_top_Å": "H 2.05, H 2.34, H 2.55, H 2.60, N 2.62, N 2.80, N 2.81, N 2.88", "next_site_eV": 0.43, "neighbours_there_Å": "H 2.24, N 2.29, H 2.52, H 2.53, N 2.67, N 2.74, N 2.81, N 2.86", "guest_moves_Å": 1.4, "film's_largest_move_Å": 5.1, "lesser_sites_passed": 6}, {"top_eV": 3.56, "neighbours_at_the_top_Å": "H 2.33, H 2.37, N 2.73, N 2.74, N 2.76, Si 2.77, H 2.88, Si 2.94, Si 3.07, N 3.26", "next_site_eV": 1.3, "neighbours_there_Å": "H 2.31, H 2.42, N 2.51, H 2.55, H 2.57, N 2.79, N 3.02, N 3.17", "guest_moves_Å": 5.7, "film's_largest_move_Å": 2.5, "lesser_sites_passed": 5}, {"top_eV": 2.45, "neighbours_at_the_top_Å": "H 2.24, N 2.34, H 2.36, H 2.52, H 2.57, N 2.69, N 2.92, N 3.22", "next_site_eV": 0.57, "neighbours_there_Å": "H 2.41, N 2.61, H 2.61, N 2.64, H 2.73, Si 2.82, N 2.83, N 3.01, N 3.17, N 3.35", "guest_moves_Å": 1.3, "film's_largest_move_Å": 1.6}, {"top_eV": 2.18, "neighbours_at_the_top_Å": "H 2.02, H 2.24, N 2.69, N 2.75, Si 2.86, N 2.90", "next_site_eV": 0.75, "neighbours_there_Å": "H 2.32, H 2.34, N 2.62, Si 2.72, H 2.78, N 2.79, N 3.11, N 3.14", "guest_moves_Å": 0.7, "film's_largest_move_Å": 2.0, "lesser_sites_passed": 3}, {"top_eV": 2.55, "neighbours_at_the_top_Å": "H 2.31, H 2.32, N 2.34, N 2.37, N 2.57, N 2.62", "next_site_eV": 0.63, "neighbours_there_Å": "N 2.46, N 2.52, N 2.56, N 2.70, H 2.80, N 2.80, N 2.83, N 3.06, N 3.08, N 3.33", "guest_moves_Å": 4.6, "film's_largest_move_Å": 1.0}], "film's_bonds_changed_at_the_end": {"broken": {"Si–N": 1, "Si–H": 1}, "made": {"N–H": 1}}, "lasting_change_in_the_film_eV": -2.44}}}, "run_times": ["further relaxations at one charge, in r²SCAN at the searches' cutoff, in our DFT code, 2 runs (125 atoms): 3,263 to 3,338 s each on 8 vCPUs (Intel Xeon).", "a stretch of the search for hops, in r²SCAN at the searches' cutoff, in our DFT code, 7 runs (125 atoms): 3,343 to 7,872 s each on 16 vCPUs (AMD EPYC, Intel Xeon).", "searches for saddles and their ends with a learned potential, and not DFT, 4 runs (125 atoms): 375 to 705 s each on one shared H100.", "saddles from proposed paths, in r²SCAN at the searches' cutoff, in our DFT code, 2 runs (125 atoms): 5,513 to 11,335 s each on 8 vCPUs (AMD EPYC, Intel Xeon).", "bands that could complete a lower chain, in r²SCAN at the searches' cutoff, in our DFT code, 2 runs (125 atoms): 91 to 102 s each on one H100.", "a stretch of the search for hops, in r²SCAN at the searches' cutoff, in our DFT code (125 atoms): 1,722 s on one H100.", "single points in r²SCAN, with the search for lower states, in our DFT code, 8 runs (124 to 125 atoms): 51 to 873 s each on 8 vCPUs (AMD EPYC, AMD EPYC 9755, Intel Xeon, Intel Xeon 6975P-C).", "single points in r²SCAN, then r²SCAN+rVV10, then PBEsol, with the search for lower states, in our DFT code, 4 runs (125 atoms): 106 to 255 s each on 8 vCPUs (AMD EPYC, AMD EPYC 9755, Intel Xeon).", "single points in HSE06, then DD-PBE0, with the search for lower states, in our DFT code, 4 runs (125 atoms): 29 to 34 s each on one H100.", "relaxations of the film with the guest taken out, in r²SCAN at the searches' cutoff, in our DFT code, 2 runs (124 atoms): 226 to 920 s each on 4 vCPUs (AMD EPYC 9755, Intel Xeon)."]}